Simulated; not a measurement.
{"formula": "Na2Pb(OH)6", "space_group": "R-3", "property": "Bader charges", "method": {"name": "r²SCAN+rVV10, with Bader's analysis of the density", "program": "our DFT code", "known_error": "In our tests on over 100 crystals, our DFT code's and VASP's mean charges of an element differed by 0.01 e in the median, and by about 0.3 e at most, in perchlorates, where our DFT code's match a calculation with all the electrons."}, "notes": ["A Bader charge is not an oxidation state: in a salt it's usually smaller, and in an alloy it also counts how the atoms share the space.", "Our own script averages the atoms' charges, and gives any maximum of the density on a bond between two like atoms of a non-metal or metalloid to those atoms.", "The values leave out spin–orbit coupling.", "The remaining notes are on the crystal's structure and ground state.", "The gap in r²SCAN+rVV10 is typically 20 to 30% too narrow, by our tests."], "structure": {"cell": {"a": 5.957, "c": 14.011}, "sites": [["Na", "6c", 0, 0, 0.3324], ["Pb", "3a", 0, 0, 0], ["O", "18f", 0.002, 0.3101, 0.0836], ["H", "18f", 0.0419, 0.2874, 0.1486]], "relaxed_in": "r²SCAN+rVV10", "starting_structure": "a calculated one, made by putting other elements into a structure from the Materials Project or the Crystallography Open Database and relaxing it with the learned potential PET-OMat"}, "values": {"mean_charges_e": {"Na": 0.88, "Pb": 2.16, "O": -1.23, "H": 0.57}, "mean_basin_volumes_Å3": {"Na": 8.0, "Pb": 14.0, "O": 16.5, "H": 2.4}}, "ground_state": {"method": "r²SCAN+rVV10", "program": "our DFT code", "energy_above_hull_meV_per_atom": 0, "magnetic_order": "none"}, "run_times": {"this_property": ["Our DFT code, r²SCAN+rVV10 single point with Bader charges (15 atoms, 7×7×7 k-mesh): 3 s on 16 vCPUs (AMD EPYC)."]}}